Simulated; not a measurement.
{"formula": "Sr2LaPaP4", "space_group": "P2/m", "property": "effective masses", "method": {"name": "r²SCAN+rVV10 without spin–orbit coupling or phonons, as the bare bands' conductivity masses, averaged over each edge's carriers at 300 K", "program": "The DFT code and BoltzTraP2 26.3.1", "known_error": "We have no test on f bands, whose masses depend strongly on the functional."}, "notes": ["A carrier's mass is the harmonic mean over directions.", "The distance to the next band is the least at one k-point, among the states within 0.1 eV of the edge.", "In reality an actinide's 5f bands are much changed by spin–orbit coupling and by correlation, which are left out, so the figures for any edge that is made of them are only a rough guide.", "Coordinates of k are in the reciprocal axes of the conventional cell.", "The remaining notes are on the crystal's structure and ground state.", "Few compounds of Pa have been made, so a missing competing phase is likelier than usual."], "caution": "The crystal's structure or ground state is in some doubt; see the notes after the results.", "structure": {"cell": {"a": 7.333, "b": 4.234, "c": 7.359, "beta": 109.23}, "sites": [["Sr", "1a", 0, 0, 0], ["Sr", "1e", 0.5, 0.5, 0], ["La", "1f", 0, 0.5, 0.5], ["Pa", "1g", 0.5, 0, 0.5], ["P", "2m", 0.2624, 0, 0.7228], ["P", "2n", 0.2766, 0.5, 0.2822]], "relaxed_in": "r²SCAN+rVV10", "starting_structure": "a calculated one from the Alexandria database"}, "values": {"electron_mass_mₑ": 0.44, "electron_masses_by_direction_mₑ": {"at 3° from [101]": 0.3, "along b": 0.35, "at 3° from [10−1]": 1.6}, "electron_density_of_states_mass_mₑ": 0.54, "effective_density_of_conduction_states_at_300_K_per_cm3": 1e+19, "conduction_bottom_at": "Γ", "distance_to_the_next_conduction_band_eV": 0.05, "hole_mass_mₑ": 0.53, "hole_masses_by_direction_mₑ": {"at 19° from the normal to the bc plane": 0.28, "along b": 0.76, "at 19° from c": 1.3}, "hole_density_of_states_mass_mₑ": 0.61, "effective_density_of_valence_states_at_300_K_per_cm3": 1.2e+19, "valence_top_at": "zone-boundary point k = (0.5, 0, −0.5)", "distance_to_the_next_valence_band_eV": 0.19}, "ground_state": {"method": "r²SCAN+rVV10", "program": "dft", "energy_above_hull_meV_per_atom": 17, "magnetic_order": "none"}, "notes_on_the_results": {"notes": ["The remaining notes are on the crystal's structure and ground state.", "At its size, the gap in r²SCAN+rVV10 is typically 20 to 40% too narrow, by our tests, and can be under half the real one."]}, "run_times": {"this_property": ["r²SCAN+rVV10 single point with band energies, 5 runs (8 atoms, 120 k-points): from 6 s (bands at 320 k-points) to 16 s (bands at 266 k-points) on 16 vCPUs, summing to 50 s.", "r²SCAN+rVV10 single point with band energies (8 atoms, 120 k-points, bands at 5 k-points): 17 s on 4 vCPUs (Intel Xeon).", "BoltzTraP2, band interpolation and Boltzmann transport (8 atoms, 5 bands, 537 irreducible k-points): 27 s on 4 vCPUs (Intel Xeon).", "Together these used 16 vCPU-minutes."]}}